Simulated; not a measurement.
{"formula": "Cd2MnTe3", "space_group": "P3m1", "property": "Bader charges", "method": {"name": "r²SCAN+rVV10, with Bader's analysis of the density", "program": "our DFT code", "known_error": "In our tests on over 100 crystals, our DFT code's and VASP's mean charges of an element differed by 0.01 e in the median, and by about 0.3 e at most, in perchlorates, where our DFT code's match a calculation with all the electrons."}, "notes": ["Sites are numbered by element in the order of the structure's list, and are given only where an element's atoms differ by 0.05 e or more.", "A Bader charge is not an oxidation state: in a salt it's usually smaller, and in an alloy it also counts how the atoms share the space.", "Our own script averages the atoms' charges, and gives any maximum of the density on a bond between two like atoms of a non-metal or metalloid to those atoms.", "The values leave out spin–orbit coupling.", "The remaining notes are on the crystal's structure and ground state.", "A non-collinear magnetic order, of which none was calculated, may be lower.", "Without a U, the gap in r²SCAN+rVV10 of a compound with moments on an open d shell can be several times too narrow.", "With spin–orbit coupling a gap in r²SCAN+rVV10 is usually too narrow, so it needn't be nearer the real one than the gap without.", "r²SCAN+rVV10 can choose the wrong magnetic order, or give one to a crystal that really has none."], "caution": "The crystal's structure or ground state is in some doubt; see the notes after the results.", "structure": {"cell": {"a": 4.556, "c": 11.136}, "sites": [["Cd", "1a", 0, 0, 0], ["Cd", "1b", "1/3", "2/3", 0.3413], ["Mn", "1c", "2/3", "1/3", 0.6662], ["Te", "1a", 0, 0, 0.2528], ["Te", "1b", "1/3", "2/3", 0.595], ["Te", "1c", "2/3", "1/3", 0.9106]], "relaxed_in": "r²SCAN+rVV10", "starting_structure": "a calculated one from the Materials Project"}, "values": {"mean_charges_e": {"Cd": 0.6, "Mn": 0.98, "Te": -0.73}, "charges_of_unlike_sites_e": {"Te1": -0.6, "Te2": -0.89, "Te3": -0.7}, "mean_basin_volumes_Å3": {"Cd": 24.3, "Mn": 17.7, "Te": 44.7}}, "ground_state": {"method": "r²SCAN+rVV10", "program": "our DFT code", "energy_above_hull_meV_per_atom": 15, "magnetic_order": "antiferromagnetic"}, "notes_on_the_results": {"notes": ["The remaining notes are on the crystal's structure and ground state.", "In its magnetic order, a distortion strains the crystal by up to 0.2%, which is averaged out in the structure that is given."]}, "run_times": {"this_property": ["Our DFT code, r²SCAN+rVV10 single point with Bader charges (12 atoms, 96 k-points, spin-polarised): 46 s on 16 vCPUs (Intel Xeon)."]}}